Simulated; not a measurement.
{"formula": "WMoSe4", "space_group": "P-6m2", "property": "point defect", "of": {"defect": "interstitial H"}, "method": {"name": "HSE06 supercell at one k-point, with the atoms held where r²SCAN+rVV10 left them after a search in PBEsol, and corrected for its size", "program": "VASP 6.6.1, with our DFT code for the band gap and the permittivities, and pydefect 0.10.1 for the correction", "known_error": "Hydrogen's levels were 0.09 eV from measured ones on average in eight semiconductors."}, "notes": ["Charges from +1 to −1 were calculated, in a supercell of 54 atoms whose images lie 9.9 Å apart. There, at one mean-value k-point, away from Γ, VASP relaxed 13 defect structures with PBEsol, and then, with r²SCAN+rVV10, the best at each charge that the defect held. A relaxation stops, often at its first step in the second functional, once it is predicted to gain under 4 meV more in the first or 8 meV in the second, and that gain is counted. One that runs out of steps may have up to 50 meV left. The size correction (after Kumagai and Oba) uses a static permittivity of 6.6 to 15.5 by axis.", "Only its likeliest places were calculated, so a lower one may have been missed. Only the nearest neighbours are listed, so longer bonds may be left out.", "A shallow level's depth isn't the hybrid's own, since the model takes its mass and permittivity from the study in r²SCAN."], "caution": "The crystal's structure or ground state is in some doubt; see the notes after the results.", "structure": {"cell": {"a": 3.302, "c": 13.122}, "sites": [["W", "1a", 0, 0, 0], ["Mo", "1d", "1/3", "2/3", 0.5], ["Se", "2g", 0, 0, 0.3736], ["Se", "2h", "1/3", "2/3", 0.1269]], "relaxed_in": "r²SCAN+rVV10", "starting_structure": "a calculated one from the Alexandria database"}, "values": {"host_band_gap_eV": 1.42, "stable_charges": [1, 0], "transition_levels": [{"charges": "+1/0", "above_valence_band_eV": 1.36, "below_conduction_band_eV": 0.06, "kind": "shallow donor"}]}, "ground_state": {"method": "r²SCAN+rVV10", "program": "our DFT code", "energy_above_hull_meV_per_atom": 1, "magnetic_order": "none"}, "notes_on_the_results": {"notes": ["VASP then ran HSE06 on three of the defect's structures and on the perfect cell, with the atoms held. Those are the states that were stable in r²SCAN or might become so, and the hybrid hasn't tested any other charge. The valence-band top is the perfect cell's highest level, moved by r²SCAN's step from its k-point to the true top, and the gap of 1.4 eV is HSE06's by our DFT code. These values leave out spin–orbit coupling, which narrows the ground state's gap by 0.06 eV.", "As the Fermi level rises through the gap, the defect's charge goes from +1 to 0. (+1/0) is shallow: no deeper state of its electron was found, and a hydrogen-like model with a calculated band mass of 0.56 free-electron masses binds it by roughly 0.056 eV. No negative state was found to be stable in the gap (though −1 misses by only 0.06 eV).", "Counting from the valence-band top, the study from r²SCAN+rVV10's energies, in the same gap, has (+1/−1) at 1.33 eV.", "At a charge of +1, it has 3 W at 1.90 to 1.93 Å.", "The remaining notes are on the crystal's structure and ground state.", "At its size, the gap in r²SCAN+rVV10 is typically 20 to 40% too narrow, by our tests, and can be under half the real one."]}, "run_times": {"this_property": ["Our DFT code, r²SCAN single point, 2 runs (6 atoms): 7 s (98 k-points) and 10 s (363 k-points) on 4 vCPUs (AMD EPYC).", "Our DFT code, r²SCAN single point with band energies, 3 runs (6 atoms): from 7 s (98 k-points, bands at 70 k-points) to 16 s (98 k-points, bands at 18 k-points) on 4 vCPUs, summing to 30 s.", "Our DFT code, HSE06 single point with band energies (6 atoms, 128 k-points, bands at 2 k-points): 35 s on 16 vCPUs (AMD EPYC).", "Our DFT code, r²SCAN DFPT Γ-point phonons, permittivity and Born charges with their ground state (6 atoms, 300 k-points, further k-points of its own for the field's response): 34 s on 16 vCPUs (AMD EPYC).", "pydefect, finite-size charge corrections, 15 runs: 2 to 3 s each on 4 vCPUs (AMD EPYC), summing to 39 s.", "Its runs, timed or not, include those on the perfect crystal, and the semilocal search for the defect's structures."]}}